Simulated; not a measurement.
{"formula": "Zr2FeCo6", "space_group": "C2/m", "property": "magnetocrystalline anisotropy and orbital moments", "method": {"name": "r²SCAN with spin–orbit coupling, in the projected form, by second variation, summed by tetrahedra, without the spins' canting", "program": "dft", "known_error": "On 20 ferromagnetic metals in our tests, given their measured structures and orders, it had the measured easy direction for 16 and the anisotropy constant within a factor of two for 10, but another order can reverse its sign. r²SCAN has no unique form for spins that can tilt. On 60 random magnets with small cells, in the DFT code but with smearing, older PAW data and coarser k-meshes, the spin–orbit part in its multicollinear form, which we trust less, differed from the projected form's by a median of 21%, and had the other sign for 6."}, "notes": ["The anisotropy field is 2K/M, the magnetic hardness is √(K/μ₀M²), and the bound on the energy product is for a coercivity as large as that field.", "The anisotropy is for 0 K, and includes the dipolar energy. We haven't tested the orbital moments against measurements.", "An element's sites are numbered as they come in the structure.", "The remaining notes are on the crystal's structure and ground state.", "r²SCAN puts the magnetic metals Cr, Fe and Co too low in energy beside many of their compounds, so one that has been made can seem unstable, most of all where that element is among its competing phases.", "r²SCAN can give a metal moments that are too large, or that the real one lacks, and can choose the wrong order."], "structure": {"cell": {"a": 4.776, "b": 8.157, "c": 6.335, "beta": 105.35}, "sites": [["Zr", "4i", 0.4048, 0, 0.7328], ["Fe", "2a", 0, 0, 0], ["Co", "4e", 0.25, 0.25, 0], ["Co", "8j", 0.1205, 0.1662, 0.3474]], "relaxed_in": "r²SCAN", "starting_structure": "a calculated one, made by putting other elements into a structure from the Materials Project or the Crystallography Open Database and relaxing it with the learned potential PET-OMat"}, "values": {"anisotropy_constant_MJ_per_m3": 0.4, "anisotropy_energy_meV_per_magnetic_atom": 0.043, "easy_axis": "[−0.64 0 1]", "hard_axis": "[201]", "direction_is_clear_of_the_k_point_error": true, "anisotropy_field_T": 0.95, "magnetic_hardness_parameter": 0.67, "bound_on_the_energy_product_kJ_per_m3": 223, "spin_magnetisation_T": 1.06, "orbital_moments_μB": {"spins along [−0.64 0 1]": {"Zr": -0.022, "Fe": 0.056, "Co1": 0.084, "Co2": 0.087}, "spins along b": {"Zr": -0.022, "Fe": 0.056, "Co1": 0.089, "Co2": 0.091}}}, "ground_state": {"method": "r²SCAN", "program": "dft", "energy_above_hull_meV_per_atom": 73, "magnetic_order": "ferromagnetic"}, "notes_on_the_results": {"notes": ["Spin–orbit coupling is added to the collinear state by second variation. In r²SCAN the spin moments within atomic spheres are Zr −0.37, Fe 2.63, Co1 1.71, Co2 1.72 μB. The magnetic atoms are taken to be those of Fe, Co1 and Co2.", "The easiest direction is [−0.64 0 1]. Spins along b cost 0.043 meV per magnetic atom more, and along [201], the hardest, 0.063. The barrier between the first two is K = 0.40 MJ/m³, to within about 0.03 from the k-points and how they are summed.", "In meV per magnetic atom, the energy along b less that along [−0.64 0 1] is made of +0.0393 from spin–orbit coupling in second variation with smearing, −0.0005 from removing the smearing and +0.0038 from the dipolar fields between the atoms (without a sample's shape). Half the change in each element's spin–orbit energy is Zr +0.0287, Fe +0.0375, Co −0.0260. That splits what two elements cause together equally between them, and would add up to the first part if second order were exact.", "Orbital moments are means over a site's atoms, projected on orthogonalised (Löwdin) atomic orbitals, in second variation, and positive where parallel to the atom's spin.", "The dipolar part is summed over the spin density of the run without spin–orbit coupling. It leaves out each atom's field on itself, taking an atom to be all the points that lie nearest to it. With touching spheres as the atoms, it would be +0.0042 meV per magnetic atom, in place of +0.0038.", "In its projected form, r²SCAN sees the spin density only along the direction that is being tested, so a tilt of the spins away from that direction has no exchange field. Symmetry lets the spins cant when they lie along some of these directions. The projected form leaves out the energy of that canting, which can exceed the whole anisotropy, and reverse its sign.", "The finest k-mesh has 2,592 points. The directions' energies are summed on it by tetrahedra, which have no smearing but converge more slowly with the k-mesh. The density, the spin and orbital moments and the elements' shares have a Gaussian smearing of 0.1 eV. The PAW data and the cutoff, of 561 eV, are the defaults of the DFT code."]}, "run_times": {"this_property": ["r²SCAN single point (9 atoms, 324 k-points, spin-polarised): 20 s on 8 vCPUs (Intel Xeon).", "NumPy and SciPy, dipolar sum over the spin density: 3 s on 8 vCPUs (Intel Xeon).", "r²SCAN single point with force-theorem magnetic anisotropy, continued from the converged state (9 atoms, 324 k-points, 2,592-point k-mesh for the non-self-consistent bands, spin-polarised): 2.8 min on 8 vCPUs (Intel Xeon).", "Together these used 26 vCPU-minutes."]}}